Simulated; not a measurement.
{"formula": "SrLu2O4", "space_group": "Pnma", "property": "point defect", "of": {"defect": "interstitial Lu"}, "method": {"name": "HSE06 supercell at one k-point, with the atoms held where r²SCAN left them after a search in PBEsol, and corrected for its size", "program": "VASP 6.6.1, with our DFT code for the band gap and the permittivities, and pydefect 0.10.1 for the correction"}, "notes": ["Charges from +3 to −1 were calculated, in a supercell of 84 atoms whose images lie 10.0 Å apart. There, at one mean-value k-point, away from Γ, VASP relaxed 15 defect structures with PBEsol, and then, with r²SCAN, the best at each charge that the defect held. A relaxation stops, often at its first step in the second functional, once it is predicted to gain under 4 meV more in the first or 8 meV in the second, and that gain is counted. One that runs out of steps may have up to 50 meV left. The size correction (after Kumagai and Oba) uses a static permittivity of 15.9 to 17.7 by axis.", "Each charge's spin was chosen at a k-point that splits degenerate levels, and in PBEsol unless another came close there, so a higher one may be the true one. Only its likeliest places were calculated, so a lower one may have been missed. Only the nearest neighbours are listed, so longer bonds may be left out.", "The remaining notes are on the crystal's structure and ground state.", "The gap in r²SCAN is typically 20 to 30% too narrow, by our tests."], "caution": "Some of these results are doubtful; see the notes after them.", "values": {"host_band_gap_eV": 5.3, "stable_charges": [3, 1, 0], "transition_levels": [{"charges": "+3/+1", "above_valence_band_eV": 4.44, "below_conduction_band_eV": 0.86}, {"charges": "+1/0", "above_valence_band_eV": 4.66, "below_conduction_band_eV": 0.64}]}, "structure": {"cell": {"a": 9.965, "b": 3.331, "c": 11.73}, "sites": [["Sr", "4c", 0.2462, 0.25, 0.1508], ["Lu", "4c", 0.0739, 0.25, 0.3883], ["Lu", "4c", 0.0786, 0.25, 0.8912], ["O", "4c", 0.0757, 0.25, 0.5762], ["O", "4c", 0.2902, 0.25, 0.8306], ["O", "4c", 0.3776, 0.25, 0.521], ["O", "4c", 0.4816, 0.25, 0.2832]], "relaxed_in": "r²SCAN", "starting_structure": "a calculated one from the Open Quantum Materials Database"}, "ground_state": {"method": "r²SCAN", "program": "our DFT code", "energy_above_hull_meV_per_atom": 0, "magnetic_order": "none"}, "notes_on_the_results": {"notes": ["VASP then ran HSE06 on four of the defect's structures and on the perfect cell, with the atoms held. Those are the states that were stable in r²SCAN or might become so, and the hybrid hasn't tested any other charge. The valence-band top is the perfect cell's highest level, moved by r²SCAN's step from its k-point to the true top, and the gap of 5.3 eV is HSE06's by our DFT code.", "As the Fermi level rises through the gap, the defect's charge goes from +3 to +1, then 0. (+3/+1) lies 4.44 eV above the valence-band top and 0.86 eV below the conduction-band bottom. It takes more than one electron at once (negative U), and there the charge +2 lies 0.16 eV higher. (+1/0) lies 4.66 eV above the valence-band top and 0.64 eV below the conduction-band bottom. No negative state was found to be stable in the gap.", "Counting from the valence-band top, the study from r²SCAN's energies, in the same gap, has (+3/+1) at 4.41 eV; (+1/0) at 4.54 eV.", "At a charge of +3, it has 5 O at 2.04 to 2.22 Å, and one Sr atom has moved 0.8 Å away from it. At a charge of +1, it has 4 O at 2.02 to 2.13 Å, and 2 Lu atoms have moved 0.9 Å away from it. At a charge of 0, with one unpaired electron and 56% of the atoms' spin on two Lu, it has 4 O at 2.05 to 2.12 Å, and 2 Lu atoms have moved 1.0 Å away from it.", "At a charge of +3, HSE06 leaves a force of 0.8 eV/Å, net of any in the perfect cell, on an atom, so that state might gain up to some tenths of an eV by relaxing.", "HSE06 often makes so wide a gap too narrow, by a few tenths of an eV or, in the widest, by over 2 eV, so levels may lie further from one edge or both than is given, and one just inside the true gap may be missed.", "The remaining notes are on the crystal's structure and ground state.", "Learned potentials relaxed some other structures of this formula and put them higher, and DFT didn't calculate them, so one may still be lower."], "on_the_method": {"known_error": "This sort of defect wasn't checked systematically, but donors' levels deeper than 0.1 eV were 0.3 eV from measured ones on average, and anion vacancies' 0.5 eV."}}, "run_times": {"this_property": ["Our DFT code, r²SCAN single point (28 atoms, 24 k-points): 17 s on 4 vCPUs (AMD EPYC).", "Our DFT code, HSE06 single point (28 atoms, 12 k-points): 86 s on 16 vCPUs (AMD EPYC).", "Our DFT code, r²SCAN single point with band energies (28 atoms, 48 k-points, bands at 4 k-points): 30 s on 4 vCPUs (AMD EPYC).", "Our DFT code, r²SCAN DFPT Γ-point phonons, permittivity and Born charges with their ground state (28 atoms, 24 k-points, further k-points of its own for the field's response): 2.2 min on 16 vCPUs (AMD EPYC).", "pydefect, finite-size charge corrections, 19 runs: 2 to 3 s each on 4 vCPUs, summing to 40 s.", "Its runs, timed or not, include those on the perfect crystal, and the semilocal search for the defect's structures."]}}